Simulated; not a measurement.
{"property": "hyperfine couplings of a paramagnetic defect, as ESR and ENDOR would see them", "host": "hafnon, HfSiO₄", "formula": "HfSiO4", "defect": "P on a site of Si next to a vacancy of O", "symbol": "P_Si–v_O", "charge": 0, "spin_S": "1/2", "method": "Every coupling is calculated by DFT, and not measured, in the plane-wave PAW program VASP 6.6.1 (a patched build), with the tensors as in Szász, Hornos, Marsman and Gali (Phys. Rev. B 88, 075202). Each is under its method's name: the screened hybrid HSE06; DD-PBE0, an unscreened hybrid with a share of 1/ε∞ = 0.269 of exact exchange (with ε∞ from r²SCAN in our DFT code); the meta-GGA r²SCAN; or the GGA PBEsol. With less exact exchange a trapped carrier tends to spread further. The cell has 180 sites, on r²SCAN's lattice from our DFT code, with the Γ point alone, a cutoff of 400 eV and the PAW files Hf_sv, O, P_GW and Si_GW. The starting structure and the spin came from an earlier search over sites, shapes and spins, in r²SCAN and HSE06 in our DFT code. HSE06 relaxed it at that spin, aiming at forces under 0.05 eV/Å. Each method was then made self-consistent at that one structure and spin, from HSE06's orbitals. The contact term includes VASP's perturbative term for the core's polarisation at O, which VASP finds with a GGA's potential in every method. It leaves out the frozen core's polarisation at Hf, P and Si. No quadrupole coupling is given for Hf, as the field gradient there depends too much on the PAW file or on spin–orbit coupling. The calculation is scalar-relativistic, with no spin–orbit coupling, and so has no g shift and no orbital term. It has no vibrations either. Nuclear spins, moments and abundances are from EasySpin's table, after Stone (IAEA INDC(NDS)-0658 and 0650).", "lab_check": "Couplings of a host's own d metal, or of a guest like it, with spin in its d shell are hardly checked, and may be as poor as those of other transition metals. For transition-metal guests' own nuclei, the method missed its check against 28 measured couplings: HSE06's median error in a coupling's size was 39%, with 8 within 30%. DD-PBE0's was 39%, r²SCAN's 51% and PBEsol's 48%. Even the 16 d³ and d⁵ ions of V to Fe, which have little orbital moment, were all too small in size in HSE06, by 30 to 57%. The 5 d⁷ and d⁸ ions of Co, Ni and Cu, whose orbital term is left out, were all too large, by 15 to 216%. For nuclei other than transition-metal guests' own, the method passed its check against 73 measured couplings of 45 centres: HSE06's median error in a coupling's size was 7%, with 65 within 30%. DD-PBE0's was 7%, r²SCAN's 10% and PBEsol's 19%. HSE06's median error in 16 measured quadrupole couplings' sizes was 8%, and 58 of 71 centres had the point group of their source's model. Signs weren't checked, and many of the measured values were read from abstracts or from others' tables. Another 8 measured centres have no finished calculation.", "known_error": "In tests in HSE06 on a few centres, the largest coupling of the atom with the most spin changed by up to 7% in a cell twice as large (5 centres, in SiC, AlN, Si₃N₄ and HfO₂), by up to 3% with a higher cutoff and finer grids (9 centres), and by under 1% when relaxed further (10). In the first two of those tests, weaker couplings changed by up to 11% and 6%. All of those were at the Γ point. For five more centres in smaller cells of InGaZnO₄, In₂O₃ and ZnO, three of them at a mean-value point, the higher cutoff and finer grids changed none by over 4%. In narrower gaps the spin reaches further, and the errors are larger: for Se⁺ in Si, in PBEsol, 512 sites on a mesh changed the nearest Si's coupling by about 20%, and a weaker one by over a factor of two. Each PAW file was tested on a few small radicals or free ions, against all-electron X2C in PySCF in the same functional, with the coupling's operator by our own code. Each isotope below has VASP's error in a for the worst test with s-like spin, and for the worst with pure p or d spin, whose a comes from polarisation alone, where there was such a test. Those errors are percentages of the all-electron HSE06 value, and a positive one lies on the side away from zero. With p or d spin, much of r²SCAN's and PBEsol's difference from HSE06 in a is this error in the core's treatment, so b and the atoms' spins compare the functionals more fairly. The field gradients weren't tested in that way. Quadrupole couplings of B, Zn, Ga, Ge and In may be somewhat off. Searching 61 defects again, with three times the random moves, found a lower state at 7 of their 183 stable charges (4%).", "definitions": "Couplings are for H = S·A·I, with the state's whole spin S, and include the sign of the isotope's magnetic moment. The isotropic part a is the contact term. The axial part b is half of the dipolar principal value of largest size, so an axial tensor has a + 2b along its axis and a − b across it. At g = 2, 28.0 MHz splits a line by 1 mT. Vzz is the electric field gradient's principal value of largest size, and η is |Vxx − Vyy|/|Vzz|. In the methods other than HSE06, b and Vzz are from the principal values whose axes lie nearest to HSE06's. An atom's spin is the net spin, in electrons, of all the space that is nearer to it than to any other atom, so a vacancy's is shared among its neighbours. The parts by angular momentum are those within its PAW sphere, which misses much of a diffuse orbital and can take in some of a neighbour's. Places are in Å from the defect's middle. They and the axes are in the Cartesian frame of the primitive cell below. A small v is a vacancy.", "notes": ["In the search this charge was never the lowest, at any Fermi level in the gap, so it would be seen only out of equilibrium, as after light or irradiation.", "Spin lies in the d shell of Hf. Except in high-spin d⁵ and octahedral d³, the missing orbital term can change its couplings by up to a factor of three, or even their sign."], "structure_in_HSE06": {"in_words": "One P lies on a 4-fold site of Si, with 3 O at 1.61 to 1.64 Å. A 3-fold site of O is empty, 1.47 Å from the P.", "atoms_as_element_x_y_z_spin": ["P 0.00 0.49 0.55 0.14", "O 0.00 1.72 -0.49 0.00", "O -1.18 0.83 1.63 0.03", "O 1.18 0.83 1.63 0.03", "Hf 0.00 -2.56 -1.02 0.20", "Hf 0.00 0.71 -2.50 0.36", "O 0.00 -1.37 -2.86 0.08", "O -1.21 -2.52 0.91 0.01", "O 1.21 -2.52 0.91 0.01", "O 2.08 0.71 -2.06 0.02", "O -2.08 0.71 -2.06 0.02"]}, "spin_on_all_atoms_by_element": {"HSE06": {"Hf": 0.58, "O": 0.27, "P": 0.14, "Si": 0.02}, "DD-PBE0": {"Hf": 0.57, "O": 0.27, "P": 0.14, "Si": 0.02}, "r²SCAN": {"Hf": 0.57, "O": 0.26, "P": 0.14, "Si": 0.02}, "PBEsol": {"Hf": 0.56, "O": 0.28, "P": 0.14, "Si": 0.02}}, "isotopes": {"³¹P": {"I": "1/2", "γ/2π_MHz/T": 17.251, "natural_abundance_percent": 100.0, "tests_on_radicals": {"with s-like spin": {"all_electron_a_in_HSE06_MHz": 1159, "VASP's_error_percent": {"HSE06": 2, "r²SCAN": -4, "PBEsol": 3}}, "with pure p spin": {"all_electron_a_in_HSE06_MHz": 131, "VASP's_error_percent": {"HSE06": 14, "r²SCAN": -21, "PBEsol": 31}}, "VASP's_error_in_b_in_HSE06_percent": -1}}, "¹⁷⁷Hf": {"I": "7/2", "γ/2π_MHz/T": 1.728, "Q_barn": 3.37, "natural_abundance_percent": 18.6, "tests_on_radicals": {"with pure d spin": "none", "with s-like spin": {"all_electron_a_in_HSE06_MHz": 511, "VASP's_error_percent": {"HSE06": 10, "r²SCAN": 10, "PBEsol": 12}}, "VASP's_error_in_b_in_HSE06_percent": -7}}, "¹⁷O": {"I": "5/2", "γ/2π_MHz/T": -5.774, "Q_barn": -0.0256, "natural_abundance_percent": 0.038, "tests_on_radicals": {"with s-like spin": {"all_electron_a_in_HSE06_MHz": -275, "VASP's_error_percent": {"HSE06": 3, "r²SCAN": 15, "PBEsol": 6}}, "with pure p spin": {"all_electron_a_in_HSE06_MHz": -58.8, "VASP's_error_percent": {"HSE06": 5, "r²SCAN": 69, "PBEsol": 19}}, "VASP's_error_in_b_in_HSE06_percent": 2}}, "²⁹Si": {"I": "1/2", "γ/2π_MHz/T": -8.465, "natural_abundance_percent": 4.6832, "tests_on_radicals": {"with s-like spin": {"all_electron_a_in_HSE06_MHz": -416, "VASP's_error_percent": {"HSE06": 1, "r²SCAN": -5, "PBEsol": 2}}, "with pure p spin": {"all_electron_a_in_HSE06_MHz": -145, "VASP's_error_percent": {"HSE06": 3, "r²SCAN": -15, "PBEsol": 8}}, "VASP's_error_in_b_in_HSE06_percent": -1}}}, "about_the_shells": "No symmetry was imposed on the runs. The approximate point group has those of the crystal's operations that keep the nearby atoms within 0.07 Å (0.2 Å in a flexible network, if its bonds match), and the main spins and their couplings within 15%, in HSE06 or on a mesh if one was run. Spins and tensors are averaged over it, since the supercell and its k-point often have less symmetry than the defect. Where they split like nuclei by more than that, the group found is too low. A shell is the nuclei of one element that lie about as far from the defect's middle and whose principal values match within about 5% of the largest, by symmetry or by chance. Its values are their mean, and its place, neighbours and axis are those of one of them. Only the defect's own atoms, those with the most spin and the most strongly coupled are given, and none that lies nearly as close to the defect's image in the next cell. The values are for one frozen structure, whose spin can be gathered on fewer atoms than ESR finds. A real centre that hops or tunnels between like distortions shows their average, and one on another of the host's sites may differ.", "approximate_point_group": "Cs", "shells": [{"nucleus": "³¹P", "count": 1, "role": "the defect's own", "place_Å": "0.00 0.49 0.55", "from_the_nearest_atom_with_the_most_spin_Å": 3.06, "neighbours": "3 O at 1.61 to 1.64 Å", "spin_on_each_atom": {"HSE06": 0.14, "DD-PBE0": 0.14, "r²SCAN": 0.143, "PBEsol": 0.143}, "spin_in_its_sphere_in_HSE06": {"s": 0.049, "p": 0.021, "d": 0.013}, "isotropic_a_MHz": {"HSE06": 1141, "DD-PBE0": 1151, "r²SCAN": 1139, "PBEsol": 1108}, "axial_b_MHz": {"HSE06": 34.7, "DD-PBE0": 35.4, "r²SCAN": 38.5, "PBEsol": 27.4}, "principal_values_in_HSE06_MHz": [1210, 1120, 1093], "axis_of_b_in_HSE06": "0.00 0.95 -0.31"}, {"nucleus": "¹⁷⁷Hf", "count": 1, "role": "the one with the most spin in HSE06", "place_Å": "0.00 0.71 -2.50", "neighbours": "7 O at 2.11 to 2.26 Å", "spin_on_each_atom": {"HSE06": 0.357, "DD-PBE0": 0.358, "r²SCAN": 0.346, "PBEsol": 0.319}, "spin_in_its_sphere_in_HSE06": {"s": 0.005, "p": 0.006, "d": 0.276}, "isotropic_a_MHz": {"HSE06": 89.4, "DD-PBE0": 90.3, "r²SCAN": 85.0, "PBEsol": 90.6}, "axial_b_MHz": {"HSE06": 10.8, "DD-PBE0": 11.0, "r²SCAN": 9.04, "PBEsol": 11.1}, "principal_values_in_HSE06_MHz": [111, 86.4, 70.7], "axis_of_b_in_HSE06": "0.00 -0.57 0.82"}, {"nucleus": "¹⁷⁷Hf", "count": 1, "place_Å": "0.00 -2.56 -1.02", "from_the_nearest_atom_with_the_most_spin_Å": 3.58, "neighbours": "7 O at 2.11 to 2.28 Å", "spin_on_each_atom": {"HSE06": 0.198, "DD-PBE0": 0.197, "r²SCAN": 0.198, "PBEsol": 0.197}, "spin_in_its_sphere_in_HSE06": {"s": 0.003, "p": 0.005, "d": 0.127}, "isotropic_a_MHz": {"HSE06": 76.5, "DD-PBE0": 77.2, "r²SCAN": 73.7, "PBEsol": 86.0}, "axial_b_MHz": {"HSE06": 7.3, "DD-PBE0": 7.36, "r²SCAN": 6.5, "PBEsol": 7.84}, "principal_values_in_HSE06_MHz": [91.1, 74.8, 63.5], "axis_of_b_in_HSE06": "0.00 0.98 0.20"}, {"nucleus": "¹⁷O", "count": 2, "place_Å": "-1.18 0.83 1.63", "from_the_nearest_atom_with_the_most_spin_Å": 4.3, "neighbours": "1 P at 1.64 Å and 2 Hf at 2.14 to 2.24 Å", "spin_on_each_atom": {"HSE06": 0.03, "DD-PBE0": 0.03, "r²SCAN": 0.032, "PBEsol": 0.03}, "spin_in_its_sphere_in_HSE06": {"s": 0.004, "p": 0.019}, "isotropic_a_MHz": {"HSE06": -36.2, "DD-PBE0": -36.3, "r²SCAN": -39.1, "PBEsol": -36.7}, "core's_part_of_a_in_HSE06_MHz": 2.96, "axial_b_MHz": {"HSE06": -4.67, "DD-PBE0": -4.73, "r²SCAN": -4.83, "PBEsol": -4.19}, "principal_values_in_HSE06_MHz": [-45.5, -31.7, -31.3], "axis_of_b_in_HSE06": "-0.52 0.63 0.58", "quadrupole_coupling_eQVzz/h_MHz": {"HSE06": -4.77, "DD-PBE0": -4.78, "r²SCAN": -4.64, "PBEsol": -4.38}, "η_in_HSE06": 0.66}, {"nucleus": "²⁹Si", "count": 1, "place_Å": "0.00 -2.57 -3.96", "from_the_nearest_atom_with_the_most_spin_Å": 3.59, "neighbours": "4 O at 1.62 to 1.63 Å", "spin_on_each_atom": {"HSE06": 0.009, "DD-PBE0": 0.009, "r²SCAN": 0.009, "PBEsol": 0.01}, "spin_in_its_sphere_in_HSE06": {"s": 0.004, "p": 0.002, "d": 0.002}, "isotropic_a_MHz": {"HSE06": -39.3, "DD-PBE0": -39.0, "r²SCAN": -40.0, "PBEsol": -43.4}, "axial_b_MHz": {"HSE06": -1.11, "DD-PBE0": -1.13, "r²SCAN": -1.14, "PBEsol": -0.96}, "principal_values_in_HSE06_MHz": [-41.5, -38.3, -38.1], "axis_of_b_in_HSE06": "0.00 0.93 0.36"}, {"nucleus": "¹⁷O", "count": 1, "place_Å": "0.00 -4.63 -0.56", "from_the_nearest_atom_with_the_most_spin_Å": 5.68, "neighbours": "1 Si at 1.63 Å and 2 Hf at 2.13 to 2.26 Å", "spin_on_each_atom": {"HSE06": 0.01, "DD-PBE0": 0.01, "r²SCAN": 0.01, "PBEsol": 0.011}, "spin_in_its_sphere_in_HSE06": {"s": 0.002, "p": 0.003}, "isotropic_a_MHz": {"HSE06": -19.6, "DD-PBE0": -19.3, "r²SCAN": -21.0, "PBEsol": -21.9}, "core's_part_of_a_in_HSE06_MHz": 0.2, "axial_b_MHz": {"HSE06": -0.91, "DD-PBE0": -0.91, "r²SCAN": -1.01, "PBEsol": -1.03}, "principal_values_in_HSE06_MHz": [-21.4, -18.8, -18.6], "axis_of_b_in_HSE06": "0.00 0.84 -0.54", "quadrupole_coupling_eQVzz/h_MHz": {"HSE06": -3.03, "DD-PBE0": -3.03, "r²SCAN": -2.84, "PBEsol": -2.76}, "η_in_HSE06": 0.84}, {"nucleus": "²⁹Si", "count": 1, "place_Å": "0.00 -5.84 0.52", "from_the_nearest_atom_with_the_most_spin_Å": 7.21, "neighbours": "4 O at 1.63 Å", "spin_on_each_atom": {"HSE06": 0.003, "DD-PBE0": 0.002, "r²SCAN": 0.003, "PBEsol": 0.003}, "spin_in_its_sphere_in_HSE06": {"s": 0.001, "p": 0.001}, "isotropic_a_MHz": {"HSE06": -10.6, "DD-PBE0": -10.3, "r²SCAN": -11.5, "PBEsol": -13.5}, "axial_b_MHz": {"HSE06": -0.61, "DD-PBE0": -0.6, "r²SCAN": -0.63, "PBEsol": -0.69}, "principal_values_in_HSE06_MHz": [-11.8, -10.0, -10.0], "axis_of_b_in_HSE06": "0.00 0.76 -0.65"}, {"nucleus": "¹⁷O", "count": 1, "place_Å": "0.00 1.72 -0.49", "from_the_nearest_atom_with_the_most_spin_Å": 2.25, "neighbours": "1 P at 1.61 Å and 2 Hf at 2.25 to 2.31 Å", "spin_on_each_atom": {"HSE06": 0.004, "DD-PBE0": 0.004, "r²SCAN": 0.004, "PBEsol": 0.006}, "spin_in_its_sphere_in_HSE06": {"s": -0.001, "p": -0.009}, "isotropic_a_MHz": {"HSE06": 7.85, "DD-PBE0": 8.23, "r²SCAN": 8.09, "PBEsol": 3.26}, "core's_part_of_a_in_HSE06_MHz": -1.51, "axial_b_MHz": {"HSE06": 0.5, "DD-PBE0": 0.53, "r²SCAN": 0.74, "PBEsol": 0.19}, "principal_values_in_HSE06_MHz": [8.85, 7.74, 6.96], "axis_of_b_in_HSE06": "0.00 0.98 -0.22", "quadrupole_coupling_eQVzz/h_MHz": {"HSE06": -5.05, "DD-PBE0": -5.07, "r²SCAN": -4.9, "PBEsol": -4.59}, "η_in_HSE06": 0.38}], "agreement_between_methods": {"about": "Each is against HSE06. The overlap is 1 − Σ|s − s′|/Σ(|s| + |s′|) over all atoms, and is 1 where their spins are the same. The counts and the mean are over the shells above that have a principal value of 5 MHz or more in HSE06, and the mean is of the changes' sizes, in the principal value whose axis lies nearest to that of HSE06's largest. DD-PBE0 has nearly HSE06's share of exact exchange in this host, so their agreement is little test.", "DD-PBE0": {"overlap_of_the_atoms'_spins": 1.0, "shells_with_the_same_sign_of_a": "8 of 8", "same_strongest_shell": true, "mean_change_in_the_largest_principal_value_percent": 2}, "r²SCAN": {"overlap_of_the_atoms'_spins": 0.98, "shells_with_the_same_sign_of_a": "8 of 8", "same_strongest_shell": true, "mean_change_in_the_largest_principal_value_percent": 6}, "PBEsol": {"overlap_of_the_atoms'_spins": 0.95, "shells_with_the_same_sign_of_a": "8 of 8", "same_strongest_shell": true, "mean_change_in_the_largest_principal_value_percent": 15}}, "host_crystal": {"space_group": "I4_1/amd", "primitive_cell_Å": ["3.2906 3.2906 2.9854", "-3.2906 -3.2906 2.9854", "3.2906 -3.2906 -2.9854"], "supercell_matrix": [[3, 1, 1], [-1, 0, 2], [-2, -3, -2]], "nearest_image_Å": 13.7}, "run_times": ["a rough start in PBEsol or PBEsol+U, an HSE06 relaxation, and the couplings in HSE06 and then in the three other methods, in VASP (179 atoms): 14,316 s on 16 vCPUs (AMD EPYC)."]}